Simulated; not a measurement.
{"formula": "InP", "space_group": "F-43m", "property": "point defect", "of": {"defect": "Cd on In's site"}, "method": {"name": "r²SCAN+rVV10 supercell at one k-point, searched from several starting structures in PBEsol, corrected for its size, and set against HSE06's band edges, with the energies of the states that are stable or nearly so from a larger supercell of 128 atoms", "program": "VASP 6.6.1, with our DFT code for the band edges and the permittivity, and pydefect 0.10.1 for the correction", "known_error": "Twenty-four acceptors' levels were 0.26 eV from measured ones on average, and mostly too deep; formation energies were 0.5 eV off for Schottky and Frenkel pairs, nearly all in halides, and a like calculation of neutral oxygen vacancies was 0.8 eV off; those tests had no larger supercell, with which 21 acceptors' error fell from 0.22 to 0.16 eV."}, "notes": ["Charges from +1 to −1 were calculated, in a supercell of 54 atoms whose images lie 12.5 Å apart. There, at one mean-value k-point, away from Γ, VASP relaxed eight defect structures with PBEsol, and then, with r²SCAN+rVV10, the best at each charge that the defect held. A relaxation stops, often at its first step in the second functional, once it is predicted to gain under 4 meV more in the first or 8 meV in the second, and that gain is counted. One that runs out of steps may have up to 50 meV left. The size correction (after Kumagai and Oba) uses a static permittivity of 12.5.", "Only the nearest neighbours are listed, so longer bonds may be left out."], "caution": "Some of these results are doubtful; see the notes after them.", "structure": {"cell": {"a": 5.886}, "sites": [["In", "4a", 0, 0, 0], ["P", "4c", 0.25, 0.25, 0.25]], "relaxed_in": "r²SCAN+rVV10", "starting_structure": "a measured one from the Crystallography Open Database"}, "values": {"host_band_gap_eV": 1.42, "stable_charges": [0, -1], "transition_levels": [{"charges": "0/-1", "above_valence_band_eV": 0.04, "below_conduction_band_eV": 1.37, "kind": "shallow acceptor"}], "formation_energy_with_fermi_level_at_valence_band_top_eV": {"0": 1.09, "-1": 1.13}, "formation_energy_with_fermi_level_in_mid_gap_eV": 0.43, "growth_for_these_energies": {"favours_the_defect": "most", "chemical_potentials_from_elements_at_0_K_eV": {"Cd": -0.04, "In": -0.46}, "in_equilibrium_with": ["solid CdP₂ from the Materials Project", "solid Cd₃P₂ from the Materials Project"]}}, "measured": ["Measured on InP (F-43m): defect level above the valence band 0.057 eV (for Cd, acceptor).", "Measured on InP (F-43m): defect level above the valence band 56.3 meV (for Cd, acceptor, In site, free-to-bound luminescence)."], "ground_state": {"method": "r²SCAN+rVV10", "program": "our DFT code", "energy_above_hull_meV_per_atom": 0, "magnetic_order": "none"}, "notes_on_the_results": {"notes": ["Aligned by the mean electrostatic potential, HSE06's valence-band top lies 0.23 eV below r²SCAN+rVV10's, and its conduction-band bottom 0.12 eV above r²SCAN+rVV10's, whose gap is 1.06 eV with the supercell's settings. Unless it is said below, a deep level stays put while those edges move, so its depth changes by that edge's shift.", "With r²SCAN+rVV10, VASP also relaxed the states that are stable or nearly so in a larger supercell, of 128 atoms whose images lie 16.6 Å apart, and corrected them likewise. That changed their energies by 0.00 eV at −1. The results include those changes, while the structures and any other state's energy are the first cell's. Counting from the valence-band top, the first cell alone gave (0/−1) shallow, about 0.045 eV from the valence-band top by a hydrogen-like model.", "The level (0/−1) is shallow: no deeper state of its hole was found by a search that began in PBEsol, and a hydrogen-like model with a calculated band mass of 0.52 free-electron masses binds it by roughly 0.045 eV.", "At a charge of −1, it has 4 P at 2.55 Å, where In had 4 P at 2.55 Å.", "With the Fermi level at the valence-band top, the formation energy is 2.18 eV at a charge of +1. By these runs that charge is never stable, and in a larger cell the defect may not keep it.", "With the Fermi level less than 0.28 eV below the conduction-band bottom its energy is below zero, so it would form until it had pushed the Fermi level back.", "The remaining notes are on the crystal's structure and ground state.", "At its size, the gap in r²SCAN+rVV10 is typically 20 to 40% too narrow, by our tests, and can be under half the real one."]}, "run_times": {"this_property": ["Our DFT code, r²SCAN single point, 2 runs (2 atoms): 2 s (6×6×6 k-mesh) and 3 s (9×9×9 k-mesh) on 4 vCPUs (Intel Xeon).", "Our DFT code, r²SCAN single point with band energies, 3 runs (2 atoms): from 4 s (7×7×7 k-mesh, bands at 4 k-points) to 7 s (6×6×6 k-mesh, bands at 45 k-points) on 4 vCPUs, summing to 17 s.", "Our DFT code, HSE06 single point with band energies (2 atoms, 7×7×7 k-mesh, bands at 2 k-points): 11 s on 16 vCPUs (AMD EPYC).", "Our DFT code, r²SCAN DFPT Γ-point phonons, permittivity and Born charges with their ground state (2 atoms, 432 k-points, 2,000-point k-mesh for the density and further k-points of its own for the field's response): 14 s on 4 vCPUs (AMD EPYC).", "pydefect, finite-size charge corrections, 8 runs: 2 s each on 4 vCPUs (Intel Xeon), summing to 16 s.", "Its runs, timed or not, include those on the perfect crystal, and any on an element, but not those behind its hull of competing phases."]}}